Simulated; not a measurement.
{"formula": "CoAlF5", "space_group": "Immm", "property": "refractive index and optical absorption", "method": {"name": "r²SCAN+U by independent particles, moved to HSE06's gap, without excitons, local fields, phonons or spin–orbit coupling", "program": "dft", "known_error": "We have no test on magnets, and in our tests on 54 other crystals with direct gaps over 1.2 eV, it missed the refractive index measured below the gap by 3% on average."}, "notes": ["Those differ slightly, which adds to the error of any difference between the runs, and can by itself fail a check.", "In a magnet one shift for all transitions is crude, and those within an ion's own shell, which colour many such crystals, are missing.", "The onsets share the error of HSE06's gap. In our tests on 44 magnetic insulators of 3d metals, HSE06 missed the measured gap, mostly an edge of absorption, by 0.7 eV on average, and was usually too wide.", "The remaining notes are on the crystal's structure and ground state.", "In our tests on five chlorides and bromides, the gap in r²SCAN with a U was up to 1.5 eV too narrow. We have tested no fluoride, whose gap may be several eV too narrow.", "r²SCAN+U can choose the wrong magnetic order, or give one to a crystal that really has none."], "structure": {"cell": {"a": 3.533, "b": 6.147, "c": 7.45}, "sites": [["Co", "2a", 0, 0, 0], ["Al", "2c", 0.5, 0.5, 0], ["F", "2d", 0.5, 0, 0.5], ["F", "4h", 0, 0.2968, 0.5], ["F", "4i", 0, 0, 0.2605]], "relaxed_in": "r²SCAN+U (U = 2.3 eV on Co)", "starting_structure": "a calculated one from the Materials Project"}, "values": {"refractive_index_at_long_wavelengths": 1.43, "electronic_permittivity": 2.05, "refractive_index_at_589_nm": 1.44, "refractive_index_at_589_nm_by_polarisation": {"along a": 1.45, "along b": 1.43, "along c": 1.44}, "birefringence_at_long_wavelengths": 0.014, "birefringence_at_589_nm": 0.015, "abbe_number": 95, "onset_of_direct_absorption_at_1_per_μm_eV": 6.94, "onset_above_band_gap_eV": 1.75, "onset_of_direct_absorption_at_10_per_μm_eV": 7.38, "direct_absorption_at_589_nm_per_μm": 0, "efficiency_of_an_ideal_solar_cell_0.5_μm_thick_by_direct_absorption_percent": 0.0}, "ground_state": {"method": "r²SCAN+U", "program": "dft", "energy_above_hull_meV_per_atom": null, "magnetic_order": "antiferromagnetic"}, "notes_on_the_results": {"notes": ["Every transition is moved up by 1.23 eV, which makes the least direct gap 5.19 eV, as in HSE06. That is also its band gap.", "The transition across r²SCAN+U's least direct gap is forbidden or nearly so: its Kane energy 2|p|²/m is under 0.01 eV. No transition at that point up to 3.0 eV higher has a mean Kane energy of 1 eV.", "Direct absorption that is under 1 per μm, but can still matter in a thick piece, begins at the least direct gap of 5.19 eV.", "Some polarisation reaches 1 per μm at 6.92 eV, and at 7.44 eV all of them do, a spread of 0.52 eV. By axis, it is first reached at 7.14 eV along a, 7.36 eV along b and 6.92 eV along c. In between, the strongest absorption falls back to 0.28 per μm, at 7.10 eV.", "The mean indices, the absorption, its onsets and the efficiency are from n and k averaged over the three principal polarisations, whose permittivities are the eigenvalues of the complex tensor. The electronic permittivity is the mean of those eigenvalues in the static limit, and so needn't be the mean index squared.", "The remaining notes are on the crystal's structure and ground state.", "The search for the ground state also went on from the structure and moments of another calculation of this crystal, which had ended lower than its usual starts, and whose times aren't counted here. That calculation began from the same starting structure."]}, "run_times": {"this_property": ["HSE06 single point with band energies (14 atoms, 32 k-points, bands at 2 k-points, spin-polarised): 22 s on 16 vCPUs (Intel Xeon).", "PBEsol+U single point (14 atoms, 18 k-points, spin-polarised): 7 s on 4 vCPUs (Intel Xeon).", "PBEsol+U single point (14 atoms, 18 k-points, spin-polarised): 7 s on 16 vCPUs (Intel Xeon).", "PBEsol+U search for the lowest filling of the orbitals (14 atoms, 18 k-points, spin-polarised, light settings): 65 s on 4 vCPUs (Intel Xeon).", "HSE06 single point with band energies (14 atoms, 32 k-points, bands at 2 k-points, spin-polarised): 2.8 min on 16 vCPUs (Intel Xeon).", "r²SCAN+U single point with independent-particle optics, 2 runs (14 atoms, 243 k-points, spin-polarised): 35 s (1 k-point for the optics, 33 empty bands) and 6.9 min (48 empty bands, k·p interpolation between the k-points) on 16 vCPUs (Intel Xeon).", "Together these used 3.0 vCPU-hours."]}}